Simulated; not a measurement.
{"formula": "LiTaF6", "space_group": "Fm-3m", "property": "band gap", "method": {"name": "HSE06, without phonons or spin–orbit coupling, but for the values that name the coupling", "program": "dft", "known_error": "We have no test on such crystals, and in our tests on other compounds of early transition metals HSE06 was usually wider than the measured gap, mostly an edge of absorption, by 0.4 to 1.0 eV."}, "notes": ["The change that spin–orbit coupling makes to the gap is from HSE06 made self-consistent with it."], "values": {"band_gap_eV": 8.48, "gap_type": "direct", "valence_top_at": "Γ", "conduction_bottom_at": "Γ", "least_direct_gap_eV": 8.48, "band_gap_with_spin_orbit_eV": 8.33, "least_direct_gap_with_spin_orbit_eV": 8.33}, "structure": {"cell": {"a": 7.823}, "sites": [["Li", "4a", 0, 0, 0], ["Ta", "4b", 0.5, 0.5, 0.5], ["F", "24e", 0.2566, 0, 0]], "relaxed_in": "r²SCAN", "starting_structure": "a calculated one from the Alexandria database"}, "ground_state": {"method": "r²SCAN", "program": "dft", "energy_above_hull_meV_per_atom": 0, "band_gap_eV": 6.95, "band_gap_with_spin_orbit_eV": 6.79, "magnetic_order": "none"}, "run_times": {"this_property": ["HSE06 single point, 2 runs (8 atoms): 4 s (3×3×3 k-mesh) and 5 s (4×4×4 k-mesh) on 16 vCPUs (Intel Xeon).", "HSE06+SOC single point (8 atoms, 3×3×3 k-mesh): 17 s on 16 vCPUs (Intel Xeon).", "Together these used 6.9 vCPU-minutes."]}}